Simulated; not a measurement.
{"formula": "Ba(OH)I·4H2O", "space_group": "P-1", "property": "orbital make-up of the electronic states", "method": {"name": "r²SCAN+rVV10, with Löwdin's projections of the states", "program": "our DFT code", "known_error": "In our tests on 61 crystals, our DFT code and VASP agreed within 0.05 eV on a centre and 1 point on a share nine times in ten, but another choice of orbitals often changes a share by 10 to 60% of itself, and typically moves a centre by 0.1 eV, or by 0.3 for an early metal's d and 0.7 for a metal's p."}, "notes": ["Our DFT code projects the states on free atoms' orbitals, made orthogonal by Löwdin's method, and our own script averages over energy, so counts and shares are approximate.", "A shell's centre is the mean energy of the middle 80% of its filled states, over all its element's atoms, and its marks are the means around their 10% and 90% points. Its count includes its share of the bonds, so a formally empty shell has one too.", "What a shell has below the lowest energy that is counted, as in the 2s bands of N, O and F, is left out, so its count can be short.", "Energies are from the valence-band top, and states are counted down to −12 eV, or −17 for Ba 5p. A shell may have gaps between its marks, so its centre is a mean and needn't be a level. Weight in a distant band can pull a mark far out, and the centre too.", "The shares of the highest filled and the lowest empty state are means over any states that are degenerate with them. Those within 0.3 eV can differ, since a flatter band nearby can outweigh that state.", "The empty d shell of Ba is projected on for the shares, and not for the counts.", "The d shell of Ba is wide enough to take in part of the neighbours' states, so its weight in the filled states can be too high.", "These states are calculated without spin–orbit coupling, which would split Ba 5p and I 5p.", "The remaining notes are on the crystal's structure and ground state.", "The gap in r²SCAN+rVV10 is typically 20 to 30% too narrow, by our tests.", "With spin–orbit coupling a gap in r²SCAN+rVV10 is usually too narrow, so it needn't be nearer the real one than the gap without."], "caution": "Some of these results are doubtful; see the notes after them.", "structure": {"cell": {"a": 6.23, "b": 8.002, "c": 8.017, "alpha": 90.59, "beta": 107.17, "gamma": 90.56}, "sites": [["Ba", "2i", 0.1742, 0.0402, 0.2804], ["O", "2i", 0.159, 0.8455, 0.571], ["O", "2i", 0.1859, 0.8377, 0.9948], ["O", "2i", 0.2118, 0.1741, 0.8356], ["O", "2i", 0.4423, 0.1636, 0.603], ["O", "2i", 0.4921, 0.1821, 0.1502], ["H", "2i", 0.1297, 0.7301, 0.5309], ["H", "2i", 0.1476, 0.2856, 0.8231], ["H", "2i", 0.1609, 0.7239, 0.0264], ["H", "2i", 0.297, 0.8395, 0.6757], ["H", "2i", 0.3156, 0.8293, 0.9426], ["H", "2i", 0.3226, 0.1723, 0.9574], ["H", "2i", 0.3596, 0.1678, 0.6916], ["H", "2i", 0.4712, 0.2998, 0.1698], ["H", "2i", 0.5035, 0.276, 0.6033], ["I", "2i", 0.1667, 0.4978, 0.2855]], "relaxed_in": "r²SCAN+rVV10", "starting_structure": "a measured one from the Crystallography Open Database"}, "values": {"filled_shells": {"Ba 5p": {"electrons_per_atom": 6.0, "centre_eV": -10.94, "lower_mark_eV": -11.2, "upper_mark_eV": -9.8}, "O 2p": {"electrons_per_atom": 5.1, "centre_eV": -4.26, "lower_mark_eV": -8.1, "upper_mark_eV": -1.6}, "H 1s": {"electrons_per_atom": 0.4, "centre_eV": -7.23, "lower_mark_eV": -8.4, "upper_mark_eV": -4.3}, "I 5p": {"electrons_per_atom": 5.7, "centre_eV": -0.7, "lower_mark_eV": -1.3, "upper_mark_eV": -0.2}}, "shares_within_0.3_eV_of_the_valence_band_top_percent": {"I 5p": 94, "O 2p": 4, "H 1s": 1, "the rest": 1}, "shares_within_0.3_eV_of_the_conduction_band_bottom_percent": {"H 1s": 34, "O 2p": 4, "I 5p": 1, "the rest": 61}, "shares_of_the_highest_filled_state_percent": {"I 5p": 95, "O 2p": 4, "H 1s": 1}, "shares_of_the_lowest_empty_state_percent": {"H 1s": 33, "O 2p": 3, "the rest": 64}}, "ground_state": {"method": "r²SCAN+rVV10", "program": "our DFT code", "energy_above_hull_meV_per_atom": 0, "magnetic_order": "none"}, "notes_on_the_results": {"notes": ["The highest energy at which Ba 5p holds most of the states is −10.72 eV, with no empty range between that and the next filled states.", "The rest of the states lies in shells that aren't named, such as most elements' outer s, or in no orbital, as between the atoms. At the conduction-band bottom it is so large that the named shells are a poor description. Most metals' empty p shells aren't projected on, so their neighbours' counts and shares take in part of that weight."]}, "run_times": {"this_property": ["Our DFT code, r²SCAN+rVV10 single point with density of states, 2 runs (32 atoms, 60 k-points, 560-point k-mesh for the density of states): 67 to 92 s each on 16 vCPUs (AMD EPYC).", "Of these, the runs added for the analysis of the shells (methods run: r²SCAN+rVV10) used 18 vCPU-minutes.", "Of these, the runs added for the analysis of the band edges (methods run: r²SCAN+rVV10) used 25 vCPU-minutes.", "A calculation may also rest on runs that weren't added for it."]}}